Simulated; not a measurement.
{"formula": "NiCm2SnO6", "space_group": "P2_1/c", "property": "altermagnetism and spin splitting", "method": {"name": "r²SCAN+U (U = 2.4 eV on Ni)", "program": "dft", "known_error": "Its classing of a given order agreed with a second analysis for all 137 antiferromagnets in our tests, and r²SCAN overstated the largest splitting by 40% in the one metal that we set against photoemission (Yang et al., arXiv:2405.12575)."}, "notes": ["These values belong to the calculated collinear order, which may well not be the real one, and another order would have others.", "In the calculated order, spins are opposed in half of the Cm–Ni pairs at 3.21 Å and in half at 3.31 Å. The real crystal's pattern can be another.", "The remaining notes are on the crystal's structure and ground state.", "Nearly all the compounds of Cm from which the hull is built are copies of like elements' compounds, so a missing competing phase is likelier than usual.", "In our tests on oxides, the gap in r²SCAN with a U missed measured ones by 0.5 eV on average, and was about as often too wide as too narrow.", "With spin–orbit coupling a gap in r²SCAN+U is usually too narrow, so it needn't be nearer the real one than the gap without.", "r²SCAN+U can choose the wrong magnetic order, or give one to a crystal that really has none."], "structure": {"cell": {"a": 5.498, "b": 5.758, "c": 9.574, "beta": 124.32}, "sites": [["Ni", "2a", 0, 0, 0], ["Cm", "4e", 0.231, 0.061, 0.7493], ["Sn", "2d", 0.5, 0, 0.5], ["O", "4e", 0.1425, 0.196, 0.4448], ["O", "4e", 0.2489, 0.7021, 0.4425], ["O", "4e", 0.3607, 0.0378, 0.2512]], "relaxed_in": "r²SCAN+U (U = 2.4 eV on Ni)", "starting_structure": "a guess, made by putting other elements into another crystal's structure, with its cell estimated from like compounds, by learned potentials and a fit to DFT's volumes"}, "values": {"is_altermagnet": true, "largest_spin_moment_within_a_sphere_μB": 6.38, "wave_type": "d", "mean_splitting_in_the_top_1_eV_of_filled_states_eV": 0.012, "mean_splitting_in_the_bottom_1_eV_of_empty_states_eV": 0.007, "largest_splitting_in_those_filled_states_eV": 0.077, "is_clearly_below_other_sorts_of_order": null}, "ground_state": {"method": "r²SCAN+U", "program": "dft", "energy_above_hull_meV_per_atom": 24, "magnetic_order": "antiferromagnetic"}, "notes_on_the_results": {"notes": ["It is an altermagnet, of d-wave type. No translation or inversion takes one spin's atoms to the other's, but a twofold screw rotation does. So the two spins' bands are split, with a sign that changes across two surfaces through Γ. Of the orders that were searched, the best that isn't an altermagnet lies 0.9 meV per Ni or Cm atom higher. An order that alternates from cell to cell is no altermagnet. For each of the 7 distinct ways to double the cell, the one that is most like this order was also run, with no atom moved from this order's own relaxed structure. The lowest of those, which alternates across the (1 1 −1) planes, lies 1.3 meV per Ni or Cm atom higher. The energy that is given for the best other order counts the lowest of the doubled cells too.", "The splittings leave out spin–orbit coupling, and are between each band and the same band of the other spin at its k-point. A mean splitting is over a mesh of 251 k-points that is skewed to keep off the planes where symmetry allows no splitting. The largest splitting found in the top 1 eV of the filled states is 0.077 eV, between −1.04 and −0.96 eV from the valence top, at a point near k = (0.12, 0.35, −0.54). Bands are paired in order of energy, which understates a splitting where they cross. Here k is in the reciprocal axes of the conventional cell."]}, "run_times": {"this_property": ["r²SCAN+U single point with band energies (20 atoms, 150 k-points, bands at 125 k-points, spin-polarised): 1.8 min on 16 vCPUs (AMD EPYC).", "r²SCAN+U single point, 8 runs (spin-polarised): from 36 s to 2.0 min (both of those: 40 atoms, 48 k-points) on 16 vCPUs (AMD EPYC), summing to 11 min.", "Together these used 3.4 vCPU-hours."]}}